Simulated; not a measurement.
{"formula": "CsSbS2", "space_group": "P2_1/c", "property": "relaxed structure and ground state", "method": {"name": "r²SCAN+rVV10", "program": "dft", "spin_orbit_shift_from": {"band gap": "r²SCAN+rVV10+SOC", "formation energy": "r²SCAN+rVV10+SOC"}, "in_general": "The crystal is relaxed with density functional theory in a plane-wave PAW code, using r²SCAN+rVV10, with spin. That is r²SCAN, a meta-GGA functional, with the nonlocal rVV10 term for dispersion forces. DFT starts from a learned potential's guess (PET-MAD or PET-OMat) where that lies near the starting structure, and from the starting structure too where the guess goes far. A few collinear magnetic orders are tried wherever a moment survives, and the relaxation keeps the starting symmetry unless such an order lowers it. All this is at 0 K, for perfectly ordered crystals, without zero-point energy, spin–orbit coupling or a Hubbard U."}, "structure": {"cell": {"a": 7.539, "b": 9.802, "c": 7.121, "beta": 102.32}, "sites": [["Cs", "4e", 0.1564, 0.0688, 0.2896], ["Sb", "4e", 0.4059, 0.6675, 0.3617], ["S", "4e", 0.1849, 0.7452, 0.547], ["S", "4e", 0.3174, 0.0655, 0.8019]], "relaxed_in": "r²SCAN+rVV10", "starting_structure": "a measured one from the Crystallography Open Database", "before_relaxation": {"space_group": "P2_1/c", "cell": {"a": 7.715, "b": 9.784, "c": 7.059, "beta": 101.44}, "sites": [["Cs", "4e", 0.1556, 0.0738, 0.2877], ["Sb", "4e", 0.3987, 0.6651, 0.3505], ["S", "4e", 0.1885, 0.7451, 0.5447], ["S", "4e", 0.3118, 0.0662, 0.8022]]}}, "values": {"volume_Å3_per_atom": 32.13, "density_g_per_cm3": 4.12, "formation_energy_eV_per_atom": -0.892, "cohesive_energy_eV_per_atom": 3.32, "band_gap_eV": 2.15, "least_direct_gap_eV": 2.33, "formation_energy_with_spin_orbit_eV_per_atom": -0.887, "band_gap_with_spin_orbit_eV": 2.13, "magnetic_order": "none"}, "measured": ["Measured at an unlisted temperature: a = 7.715 Å, b = 9.784 Å, c = 7.059 Å and β = 101.44° (Doklady Akademii Nauk SSSR 251, 603, 1980; COD 1530125). The relaxed volume is 1.6% smaller. In the measured cell, the relaxed fractional coordinates put every atom within 0.09 Å of its measured place."], "notes_on_the_results": {"notes": ["Relaxed CsSbS₂: space group P2_1/c, 16 atoms in the primitive cell, 32.13 Å³ per atom, 4.12 g/cm³", "Neighbours: Cs has 8 S at 3.55 to 3.92 Å and 1 Sb at 3.81 Å [1 more S at 4.36 Å]. Sb has 4 S (3 at 2.39 to 2.63 and 1 at 2.99 Å) [SbS₄, with angles of 87 to 175°]. S1 has 2 Sb at 2.46 and 2.63 Å (100° apart) and 4 Cs at 3.55 to 3.65 Å. S2 has 2 Sb at 2.39 and 2.99 Å (93° apart) and 4 Cs at 3.59 to 3.92 Å. The shortest Sb–Sb distance is 3.91 Å.", "Formation energy: −0.892 eV per atom, from bcc Cs (space group Im-3m), rhombohedral Sb (space group R-3m) and orthorhombic S₈ (space group Fddd).", "Magnetism: no moments survive from a start with parallel spins.", "Band gap (r²SCAN+rVV10): 2.15 eV, indirect, from a point near k = (0.05, 0, 0.34) to a point near k = (0.33, 0, 0). The least direct gap is 2.33 eV, at a point near k = (0.26, 0.27, 0.04). Here k is in the reciprocal axes of the conventional cell.", "Band gap in r²SCAN+rVV10, with spin–orbit coupling: 2.13 eV, against 2.15 eV without it. With it the least direct gap is 2.30 eV.", "In r²SCAN+rVV10 the coupling raises the formation energy by 0.005 eV per atom, to −0.887."]}, "run_times": {"this_calculation": ["r²SCAN+rVV10 single point, 2 runs (16 atoms): 16 s (90 k-points) and 18 s (20 k-points, spin-polarised) on 16 vCPUs (Intel Xeon).", "r²SCAN+rVV10 single point (16 atoms, 12 k-points): 16 s on 4 vCPUs (Intel Xeon).", "r²SCAN+rVV10 relaxation (16 atoms, 20 k-points, 9 steps): 16 s on 16 vCPUs (Intel Xeon).", "r²SCAN+rVV10 single point with band energies, 3 runs (16 atoms, 20 k-points): from 7 s (bands at 15 k-points) to 27 s (bands at 66 k-points) on 16 vCPUs (Intel Xeon), summing to 44 s.", "r²SCAN+rVV10+SOC single point with band energies (16 atoms, 12 k-points, bands at 15 k-points): 14 s on 16 vCPUs (Intel Xeon).", "Together these used 30 vCPU-minutes."]}}